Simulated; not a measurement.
{"formula": "YCd4O(BO3)3", "space_group": "Cm", "property": "relaxed structure and ground state", "method": {"name": "r²SCAN", "program": "dft", "in_general": "The crystal is relaxed with density functional theory in a plane-wave PAW code, using r²SCAN, a meta-GGA functional, with spin. DFT starts from a learned potential's guess (PET-MAD or PET-OMat) where that lies near the starting structure, and from the starting structure too where the guess goes far. A few collinear magnetic orders are tried wherever a moment survives, and the relaxation keeps the starting symmetry unless such an order lowers it. All this is at 0 K, for perfectly ordered crystals, without zero-point energy, spin–orbit coupling, a Hubbard U or long-range dispersion forces."}, "values": {"volume_Å3_per_atom": 11.9, "density_g_per_cm3": 5.67, "formation_energy_eV_per_atom": -2.247, "cohesive_energy_eV_per_atom": 5.32, "band_gap_eV": 2.66, "least_direct_gap_eV": 2.81, "magnetic_order": "none"}, "structure": {"cell": {"a": 7.924, "b": 15.726, "c": 3.491, "beta": 99.99}, "sites": [["Y", "2a", 0.0006, 0, -0.0041], ["Cd", "4b", 0.1401, 0.3882, 0.3351], ["Cd", "4b", 0.2615, 0.184, 0.6337], ["B", "2a", 0.3693, 0, 0.7062], ["B", "4b", 0.4513, 0.3039, 0.0868], ["O", "2a", 0.195, 0, 0.5832], ["O", "2a", 0.8236, 0, 0.4231], ["O", "4b", 0.0879, 0.1417, 0.0681], ["O", "4b", 0.2901, 0.324, 0.8919], ["O", "4b", 0.4556, 0.0763, 0.7671], ["O", "4b", 0.476, 0.2323, 0.3129]], "relaxed_in": "r²SCAN", "starting_structure": "a measured one from the Crystallography Open Database", "before_relaxation": {"space_group": "Cm", "cell": {"a": 7.963, "b": 15.793, "c": 3.471, "beta": 100.09}, "sites": [["Y", "2a", 0, 0, 0], ["Cd", "4b", 0.1462, 0.388, 0.3361], ["Cd", "4b", 0.2625, 0.1785, 0.6401], ["B", "2a", 0.374, 0, 0.7052], ["B", "4b", 0.449, 0.302, 0.0752], ["O", "2a", 0.2026, 0, 0.5902], ["O", "2a", 0.8226, 0, 0.4242], ["O", "4b", 0.0844, 0.1422, 0.0782], ["O", "4b", 0.2881, 0.3209, 0.8862], ["O", "4b", 0.4615, 0.0763, 0.7642], ["O", "4b", 0.4723, 0.2302, 0.3012]]}}, "measured": ["Measured at an unlisted temperature: a = 7.963 Å, b = 15.793 Å, c = 3.471 Å and β = 100.09° (Zou et al., Journal of Materials Chemistry, 2012; COD 7208620). The relaxed volume is 0.3% smaller. In the measured cell, the relaxed fractional coordinates put every atom within 0.09 Å of its measured place."], "notes_on_the_results": {"notes": ["Relaxed YCd₄O(BO₃)₃: space group Cm, 18 atoms in the primitive cell, 11.90 Å³ per atom, 5.67 g/cm³", "Neighbours: Y has 6 O at 2.22 to 2.34 Å [YO₆ octahedron, angles 77 to 103°]. Cd1 has 6 O at 2.27 to 2.34 Å [CdO₆ octahedron, angles 79 to 103°]. Cd2 has 7 O (5 at 2.28 to 2.37 and 2 at 2.69 to 2.77 Å) [1 more O at 2.94 Å]. B1 and B2 have 3 O at 1.37 to 1.39 Å. O1 has 1 B at 1.37 Å and 2 Y at 2.28 and 2.34 Å. O2 has 2 Y at 2.22 and 2.23 Å and 2 Cd at 2.27 Å. O3 has 1 B at 1.39 Å, 2 Cd at 2.30 and 2.32 Å and 1 Y at 2.33 Å. O4 and O5 have 1 B at 1.38 Å and 3 Cd at 2.28 to 2.37 Å. O6 has 1 B at 1.37 Å and 4 Cd (2 at 2.29 to 2.32 and 2 at 2.69 to 2.77 Å). The shortest Cd–B distance is 2.74 Å, Cd–Cd 3.46 Å, Y–Y 3.49 Å and Y–Cd 3.72 Å.", "Formation energy: −2.247 eV per atom, from hcp Y (space group P6_3/mmc, ferromagnetic in r²SCAN, unlike the real metal; the moments lower it by about 40 meV per atom), hcp Cd (space group P6_3/mmc), α-rhombohedral B (space group R-3m) and O₂ molecules.", "Magnetism: no moments survive from a start with parallel spins.", "Band gap (r²SCAN): 2.66 eV, indirect, from the zone-boundary point k = (0, 1, 0) to Γ. The least direct gap is 2.81 eV, at Γ. Here k is in the reciprocal axes of the conventional cell."]}, "run_times": {"this_calculation": ["r²SCAN single point (18 atoms, 48 k-points, spin-polarised): 25 s on 4 vCPUs (Intel Xeon).", "r²SCAN single point (18 atoms, 192 k-points): 15 s on 16 vCPUs (Intel Xeon).", "r²SCAN relaxation (18 atoms, 48 k-points, 6 steps): 10 s on 16 vCPUs (Intel Xeon).", "r²SCAN single point with band energies (18 atoms, 48 k-points, bands at 96 k-points): 18 s on 16 vCPUs (AMD EPYC).", "r²SCAN single point with band energies (18 atoms, 48 k-points, bands at 10 k-points): 14 s on 4 vCPUs (Intel Xeon).", "Together these used 14 vCPU-minutes."]}}